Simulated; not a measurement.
{"formula": "Mg2TiO4", "space_group": "Imma", "property": "large polarons", "method": {"name": "r²SCAN, by Fröhlich's model and Feynman's solution of it, from the band masses, the Born charges and the vibrations at Γ", "program": "dft", "known_error": "In our tests on six simple semiconductors and halides, the electrons' coupling lay within 20% of the value that follows from measurements in five (listed by Devreese, arXiv:cond-mat/0004497) and was half of it in CuCl (whose measured phonon we took from memory), and holes, edges of d or f bands and compounds of Pb, Bi or Po weren't tested."}, "notes": ["The remaining notes are on the crystal's structure and ground state.", "In a wide-gap oxide of Ti, V, Nb, Ta, Mo or W, the gap in r²SCAN is typically 0 to 15% below the measured edge of absorption, by our tests."], "caution": "Some of these results are doubtful; see the notes after them.", "structure": {"cell": {"a": 5.932, "b": 5.97, "c": 8.461}, "sites": [["Mg", "4c", 0.25, 0.25, 0.25], ["Mg", "4e", 0, 0.25, 0.636], ["Ti", "4a", 0, 0, 0], ["O", "8h", 0, 0.0147, 0.2272], ["O", "8i", 0.2247, 0.25, 0.0021]], "relaxed_in": "r²SCAN", "starting_structure": "a calculated one from the Materials Project"}, "values": {"electron_frohlich_coupling": null, "electron_polaron_binding_meV": null, "electron_polaron_mass_m_e": null, "hole_frohlich_coupling": null, "hole_polaron_binding_meV": null, "hole_polaron_mass_m_e": null, "mean_longitudinal_polar_phonon_meV": null}, "ground_state": {"method": "r²SCAN", "program": "dft", "energy_above_hull_meV_per_atom": 26, "magnetic_order": "none"}, "notes_on_the_results": {"notes": ["A vibration at Γ is too near zero to tell whether the crystal would distort. It lies at 37i cm⁻¹, and its kinetic energy is 70% Ti and 21% O. The model can't be solved with that vibration. ε∞, which doesn't depend on the vibrations, is 3.87.", "The remaining notes are on the crystal's structure and ground state.", "Another structure of this formula, one from the Materials Project in space group P4_122, lies 21 meV per atom below the crystal."]}, "run_times": {"this_property": ["r²SCAN DFPT Γ-point phonons, permittivity and Born charges with their ground state (14 atoms, 4×4×4 k-mesh, further k-points of its own for the field's response): 26 s on 16 vCPUs (AMD EPYC).", "r²SCAN DFPT Γ-point phonons with their ground state (14 atoms, 6×6×6 k-mesh): 38 s on 16 vCPUs (AMD EPYC).", "r²SCAN single point with band energies, 6 runs (14 atoms, 4×4×4 k-mesh): from 7 s (bands at 1 k-point) to 18 s (bands at 99 k-points) on 4 vCPUs (AMD EPYC), summing to 61 s.", "Together these used 21 vCPU-minutes."]}}